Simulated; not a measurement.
{"formula": "Zr2NiAl3", "space_group": "P6_3/mmc", "property": "Bader charges", "method": {"name": "r²SCAN, with Bader's analysis of the density", "program": "our DFT code", "known_error": "In our tests on over 100 crystals, our DFT code's and VASP's mean charges of an element differed by 0.01 e in the median, and by about 0.3 e at most, in perchlorates, where our DFT code's match a calculation with all the electrons."}, "notes": ["A Bader charge is not an oxidation state: in a salt it's usually smaller, and in an alloy it also counts how the atoms share the space.", "Our own script averages the atoms' charges, and gives any maximum of the density on a bond between two like atoms of a non-metal or metalloid to those atoms.", "Electrons between the atoms, as in an electride, count as an atom's unless the density has a maximum there.", "The remaining notes are on the crystal's structure and ground state.", "r²SCAN can give a metal moments that are too large, or that the real one lacks, and can choose the wrong order."], "structure": {"cell": {"a": 5.287, "c": 8.205}, "sites": [["Zr", "4f", "1/3", "2/3", 0.0656], ["Ni", "2a", 0, 0, 0], ["Al", "6h", 0.8339, 0.6678, 0.25]], "relaxed_in": "r²SCAN", "starting_structure": "a calculated one from the Alexandria database"}, "values": {"mean_charges_e": {"Zr": 1.07, "Ni": -2.12, "Al": -0.01}, "mean_basin_volumes_Å3": {"Zr": 16.5, "Ni": 21.5, "Al": 15.0}}, "ground_state": {"method": "r²SCAN", "program": "our DFT code", "energy_above_hull_meV_per_atom": 9, "magnetic_order": "ferromagnetic"}, "run_times": {"this_property": ["Our DFT code, r²SCAN single point with Bader charges, 2 runs (12 atoms, 600 k-points, spin-polarised): 26 to 40 s each on 16 vCPUs (AMD EPYC)."]}}